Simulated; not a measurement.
{"formula": "Sr6Zn5Al", "space_group": "Cmmm", "property": "plasma frequency and Fermi velocity", "method": {"name": "r²SCAN", "program": "The DFT code and BoltzTraP2 26.3.1", "known_error": "In our tests on 28 metals, its plasma frequencies missed the measured ones by 13% in the median and were mostly too high, most of all in the magnets Fe and FeSn, at 1.7 and 2.6 times the measured."}, "notes": ["BoltzTraP2 interpolated the bands from 5004 irreducible k-points. The sums over the Fermi surface are at 300 K, without spin–orbit coupling. The plasma frequency is Drude's, unscreened. All electrons are taken to have one mean free path λ, which isn't calculated. Correlations that make electrons heavier are left out."], "structure": {"cell": {"a": 5.495, "b": 16.553, "c": 7.826}, "sites": [["Sr", "4k", 0, 0, 0.2462], ["Sr", "8n", 0, 0.3322, 0.2497], ["Zn", "2b", 0.5, 0, 0], ["Zn", "4i", 0, 0.1674, 0], ["Zn", "4j", 0, 0.1605, 0.5], ["Al", "2c", 0.5, 0, 0.5]], "relaxed_in": "r²SCAN", "starting_structure": "a calculated one from the Alexandria database"}, "values": {"plasma_frequency_eV": 3.66, "rms_fermi_velocity_1e5_m_per_s": 4.74, "resistivity_times_mean_free_path_1e-16_ohm_m2": 19.5, "lowest_plasma_frequency_eV": 3.54, "highest_plasma_frequency_eV": 3.76, "resistivity_times_mean_free_path_along_best_axis_1e-16_ohm_m2": 18.1, "resistivity_times_mean_free_path_along_worst_axis_1e-16_ohm_m2": 20.9}, "ground_state": {"method": "r²SCAN", "program": "dft", "energy_above_hull_meV_per_atom": 54, "magnetic_order": "none"}, "notes_on_the_results": {"notes": ["The plasma frequency is 3.76 eV along c, 3.68 along b and 3.54 along a, with a root mean square of 3.66. On their own k-mesh, these sums have 0.68 states per eV and atom at the Fermi level.", "The resistivity times λ is 18.1 × 10⁻¹⁶ Ω m² along c, 19.5 along b and 20.9 along a, with a harmonic mean of 19.5."]}, "run_times": {"this_property": ["r²SCAN single point with band energies, 13 runs (12 atoms, 144 k-points): from 12 s (bands at 45 k-points) to 88 s (bands at 1,785 k-points) on 16 vCPUs (AMD EPYC), summing to 7.7 min.", "BoltzTraP2, band interpolation and Boltzmann transport, 5 runs (12 atoms, 9 bands): from 3 s (45 irreducible k-points) to 24 s (1,785 irreducible k-points) on 4 vCPUs (AMD EPYC), summing to 42 s.", "BoltzTraP2, band interpolation and Boltzmann transport (12 atoms, 9 bands, 5,004 irreducible k-points): 76 s on 32 vCPUs (Intel Xeon).", "Together these used 2.8 vCPU-hours."]}}